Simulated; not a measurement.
{"formula": "K2Y(CO3)(PO4)", "space_group": "P2_1/m", "property": "relaxed structure and formation energy", "method": {"name": "r²SCAN", "program": "dft", "known_error": "On oxides and halides in our tests, it missed measured formation enthalpies by 0.07 eV per atom and volumes by 1% on average. Its competing phases and elements may have used any of our builds. Put on one zero, their energies agreed within 0.13 meV per atom in nine of ten, but about one magnetic run in fifty ended in another state."}, "notes": ["The hull is built from a list of measured and predicted phases of these elements, in the same method. Most of those were relaxed by a learned potential and then loosely by DFT, which in a few left the potential's cell as it was.", "In our tests the cohesive energies of 22 transition metals missed by 0.4 eV per atom on average, and a compound carries its elements' errors in proportion.", "A label such as O1 counts that element's sites, in the structure's order.", "Our list of phases has no other structure of this formula, so none was compared.", "The relaxed crystal is itself among the listed phases, one from the Materials Project.", "The gap in r²SCAN is typically 20 to 30% too narrow, by our tests."], "values": {"formation_energy_eV_per_atom": -2.563, "energy_above_hull_meV_per_atom": 54, "cohesive_energy_eV_per_atom": 5.62, "band_gap_eV": 5.14, "gap_is_direct": false, "least_direct_gap_eV": 5.18, "density_g_per_cm3": 2.68, "volume_Å3_per_atom": 16.64, "magnetic_order": "none", "dimensions_of_bonding": 3, "is_polar": false, "nearest_neighbours_Å": {"C–O": 1.25, "P–O": 1.54, "Y–O": 2.25, "K–O": 2.59}, "neighbours": {"K": "6 O at 2.59 to 3.00 Å [1 more O at 3.38 Å]", "Y": "6 O at 2.25 to 2.34 Å", "C": "3 O (1 at 1.25, 1 at 1.30 and 1 at 1.32 Å)", "P": "4 O (2 at 1.54 and 2 at 1.55 Å)", "O1 and O3": "1 C at 1.30 to 1.32 Å, 1 Y at 2.26 to 2.34 Å and 2 K at 2.59 to 2.62 Å", "O2": "1 C at 1.25 Å and 2 K at 2.59 Å", "O4 and O5": "1 P at 1.55 Å, 1 Y at 2.25 Å and 2 K at 2.84 to 2.94 Å", "O6": "1 P at 1.54 Å, 1 Y at 2.28 Å and 1 K at 3.00 Å"}, "shortest_distances_of_other_pairs_Å": {"K–K": 3.26, "K–Y": 3.62}, "lowest_mixture_of_other_formulas": [{"formula": "K3Y(PO4)2", "space_group": "P2_1/m", "share_of_atoms": 0.583, "formation_energy_eV_per_atom": -2.826, "structure_is_by_analogy": true}, {"formula": "KY(CO3)2", "space_group": "C2/c", "share_of_atoms": 0.417, "formation_energy_eV_per_atom": -2.323, "structure_is_from": "the Materials Project"}], "energy_above_that_mixture_meV_per_atom": 54}, "structure": {"cell": {"a": 5.632, "b": 7.079, "c": 10.014, "beta": 90.3}, "sites": [["K", "4f", 0.2575, 0.0194, 0.2159], ["Y", "2e", 0.2044, 0.25, 0.622], ["C", "2e", 0.2565, 0.25, 0.8935], ["P", "2e", 0.7107, 0.25, 0.4331], ["O", "2e", 0.0473, 0.25, 0.8375], ["O", "2e", 0.2894, 0.25, 0.0166], ["O", "2e", 0.4337, 0.25, 0.8083], ["O", "2e", 0.4352, 0.25, 0.4393], ["O", "2e", 0.8121, 0.25, 0.5776], ["O", "4f", 0.2034, 0.5707, 0.6389]], "relaxed_in": "r²SCAN", "before_relaxation": {"source": "a calculated one from the Materials Project", "space_group": "P2_1/m", "cell": {"a": 5.839, "b": 7.156, "c": 10.027, "beta": 91.7}, "sites": [["K", "4f", 0.2475, 0.0116, 0.2196], ["Y", "2e", 0.2174, 0.25, 0.631], ["C", "2e", 0.2714, 0.25, 0.9051], ["P", "2e", 0.7108, 0.25, 0.4308], ["O", "2e", 0.0671, 0.25, 0.8453], ["O", "2e", 0.3011, 0.25, 0.03], ["O", "2e", 0.4451, 0.25, 0.8223], ["O", "2e", 0.4475, 0.25, 0.4566], ["O", "2e", 0.8458, 0.25, 0.5685], ["O", "4f", 0.2276, 0.5705, 0.6471]]}}, "notes_on_the_results": {"notes": ["DFT reaches this structure both by itself and after a learned potential has taken the relaxation's first steps. No distortion of lower symmetry was looked for, except any that an order of spins or orbitals brings, so the crystal may be unstable against one.", "Through its 6 O, Y shares an edge with 1 C, and corners with 4 P. Through its 3 O, C shares an edge with 1 Y. Through its 4 O, P shares corners with 4 Y. That count leaves out K.", "The formation energy is relative to bcc K, hcp Y (ferromagnetic in r²SCAN, unlike the real metal; the moments lower that metal by about 40 meV per Y atom), graphite, black P (measured enthalpies usually start from red P or else from white P, which lies higher) and O₂ molecules.", "No moments survive from a start with parallel spins.", "The band gap is indirect, from the zone-boundary point k = (0.5, 0, 0) to Γ. The least direct gap lies at Γ. Here k is in the reciprocal axes of the conventional cell."]}, "run_times": {"relaxation_and_ground_state": ["The learned potential PET-MAD, first guess at the structure, which DFT may not use (24 atoms): 11 s on 4 vCPUs (Intel Xeon).", "r²SCAN single point, 2 runs (24 atoms, 24 k-points, spin-polarised): 23 to 24 s each on 4 vCPUs (Intel Xeon).", "r²SCAN single point (24 atoms, 96 k-points): 12 s on 16 vCPUs (Intel Xeon).", "r²SCAN relaxation, 2 runs (24 atoms): 13 s (24 k-points, 7 steps) and 14 s (18 k-points, 6 steps) on 16 vCPUs (Intel Xeon).", "r²SCAN single point with band energies, 2 runs (24 atoms, 24 k-points): 4 s (bands at 21 k-points) and 9 s (bands at 62 k-points) on 16 vCPUs.", "Together these used 18 vCPU-minutes."]}}